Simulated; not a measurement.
{"formula": "Y6GaAl5", "space_group": "Cmmm", "property": "plasma frequency and Fermi velocity", "method": {"name": "r²SCAN", "program": "The DFT code and BoltzTraP2 26.3.1", "known_error": "In our tests on 28 metals, its plasma frequencies missed the measured ones by 13% in the median and were mostly too high, most of all in the magnets Fe and FeSn, at 1.7 and 2.6 times the measured."}, "notes": ["BoltzTraP2 interpolated the bands from 6318 irreducible k-points. The sums over the Fermi surface are at 300 K, without spin–orbit coupling. The plasma frequency is Drude's, unscreened. All electrons are taken to have one mean free path λ, which isn't calculated. Correlations that make electrons heavier are left out."], "structure": {"cell": {"a": 5.079, "b": 15.245, "c": 7.203}, "sites": [["Y", "4k", 0, 0, 0.2463], ["Y", "8n", 0, 0.3352, 0.2498], ["Ga", "2b", 0.5, 0, 0], ["Al", "2c", 0.5, 0, 0.5], ["Al", "4i", 0, 0.1698, 0], ["Al", "4j", 0, 0.1673, 0.5]], "relaxed_in": "r²SCAN", "starting_structure": "a calculated one from the Alexandria database"}, "values": {"plasma_frequency_eV": 3.66, "rms_fermi_velocity_1e5_m_per_s": 5.96, "resistivity_times_mean_free_path_1e-16_ohm_m2": 23.5, "lowest_plasma_frequency_eV": 3.65, "highest_plasma_frequency_eV": 3.67, "resistivity_times_mean_free_path_along_best_axis_1e-16_ohm_m2": 23.3, "resistivity_times_mean_free_path_along_worst_axis_1e-16_ohm_m2": 23.6}, "ground_state": {"method": "r²SCAN", "program": "dft", "energy_above_hull_meV_per_atom": 59, "magnetic_order": "none"}, "notes_on_the_results": {"notes": ["The plasma frequency is 3.67 eV along a, 3.65 along b and 3.65 along c, with a root mean square of 3.66. On their own k-mesh, these sums have 0.34 states per eV and atom at the Fermi level.", "The resistivity times λ is 23.3 × 10⁻¹⁶ Ω m² along c, 23.6 along a and 23.6 along b, with a harmonic mean of 23.5."]}, "run_times": {"this_property": ["r²SCAN single point with band energies, 15 runs (12 atoms, 160 k-points): from 8 s (bands at 60 k-points) to 38 s (bands at 1,579 k-points) on 16 vCPUs (AMD EPYC), summing to 5.4 min.", "BoltzTraP2, band interpolation and Boltzmann transport, 5 runs (12 atoms): from 4 s (6 bands, 60 irreducible k-points) to 32 s (7 bands, 2,290 irreducible k-points) on 4 vCPUs (AMD EPYC), summing to 58 s.", "BoltzTraP2, band interpolation and Boltzmann transport (12 atoms, 7 bands, 6,318 irreducible k-points): 2.0 min on 32 vCPUs (AMD EPYC).", "Together these used 2.6 vCPU-hours."]}}